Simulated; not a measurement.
{"formula": "NiAl3", "space_group": "Pnma", "property": "optical response and colour of a metal", "method": {"name": "r²SCAN", "program": "dft", "known_error": "In our tests on 21 metals, its reflectance near 633 nm missed the measured one by 4 percentage points in the median, but by 19 to 28 in copper, TiN and AuAl₂, and in an earlier test by 38 in VN."}, "notes": ["The spectrum is that of independent particles, without local fields or spin–orbit coupling. The free electrons' damping isn't calculated, but taken as 0.1 eV. The transitions between bands are smeared by 0.1 eV, and their lifetimes, which would smooth peaks and dips, are left out.", "A reflectance is a flat surface's at normal incidence, and the colour is that of its mirror reflection in daylight. They and ε are means over polarisations. The film is free-standing and has that mean ε, and the sunlight is AM1.5G. The sphere is far smaller than the wavelength, and a value for a range is a mean over photon energy. The dip is the lowest clear local minimum from 390 to 750 nm, and its place is only rough.", "The lowest plasmon is taken as the first energy at which ε₁ rises through zero with an ε₂ under 2, or under 5 if that zero is sharp. The strongest peak of energy loss can lie far higher. Over 8 eV ε₁ often grazes zero, so the plasmon can be many eV wide, and another zero could have counted. Its energy hasn't been tested against measurement."], "structure": {"cell": {"a": 6.587, "b": 7.306, "c": 4.761}, "sites": [["Ni", "4c", 0.1297, 0.25, 0.0559], ["Al", "4c", 0.4902, 0.25, 0.9159], ["Al", "8d", 0.1707, 0.5568, 0.8657]], "relaxed_in": "r²SCAN", "starting_structure": "a calculated one from the Materials Project"}, "values": {"unscreened_plasma_energy_of_free_electrons_eV": 4.94, "least_unscreened_plasma_energy_over_polarisations_eV": 4.66, "polarisation_of_plasmon_and_onset": "along b", "lowest_plasmon_eV": 17.51, "interband_onset_eV": null, "reflectance_percent": {"450 nm": 62, "550 nm": 58, "633 nm": 63, "650 nm": 64}, "permittivity_at_633_nm": {"ε1": -5.8, "ε2": 28}, "dip_in_reflectance": {"wavelength_nm": 550, "reflectance_percent": 57}, "interband_ε2": {"0.5 eV": 61, "0.75 eV": 36, "1 eV": 33, "1.25 eV": 42, "1.5 eV": 42, "2 eV": 26, "3 eV": 24, "5 eV": 7.9}, "plasmonic_quality_−ε1/ε2_at_633_nm": 0.21, "colour_CIELAB": {"L*": 81, "a*": 3, "b*": -3, "C*": 4}, "sunlight_absorbed_by_an_opaque_piece_percent": 36, "daylight_through_a_10_nm_film_percent": 16, "width_of_hyperbolic_range_eV": 0.0, "absorption_of_a_small_sphere_in_water_um2_per_um3": {"400 to 700 nm": 9.7, "700 to 1350 nm": 3.3}, "mean_interband_ε2_from_800_to_2500_nm": 41}, "ground_state": {"method": "r²SCAN", "program": "dft", "energy_above_hull_meV_per_atom": 0, "magnetic_order": "none"}, "notes_on_the_results": {"notes": ["The free electrons' plasma energy is 4.94 eV (4.7 along a, 5.4 along b and 4.7 along c). The plasmon is given for light polarised along b, where the crystal conducts best. That polarisation's ε₁ first rises through zero at 1.11 eV, but with an ε₂ of 35 that is too damped to count as a plasmon. The lowest zero that is sharp, or has little loss, is the plasmon at 17.51 eV.", "Up to 8 eV, the mean ε₂ of the transitions between bands has a local peak of 44 at 1.4 eV. For light polarised along b, the ε₂ of the transitions between bands is already over 1 at 0.3 eV, the lowest energy that is looked at, so no onset is given. A clear window, in which it stays under 1 just above the plasmon, is looked for only where the plasmon lies under 5 eV.", "At 633 nm, depending on the polarisation, it reflects 61% along a, 67% along b and 61% along c, a contrast of 6 points.", "The absorption of a small sphere of it in water has no strong, clear peak between 0.5 and 5 eV, but rises to 55 μm² per μm³ by 5 eV. The sphere's plasmon needs ε₁ near −3.5 and a small ε₂.", "From 1.32 eV to 1.90 eV, ε₁ is negative for one polarisation and positive for another, and that is the widest of several such stretches. But to count as hyperbolic it has to be larger in size than ε₂ in both, and no such range is 0.05 eV wide. Within that stretch it comes nearest at 1.55 eV, where ε is 13 + 40i along a, −1.6 + 39i along b and −15 + 47i along c."]}, "run_times": {"this_property": ["r²SCAN single point with independent-particle optics (16 atoms, 280 k-points, 91 empty bands): 27 min on 4 vCPUs (AMD EPYC)."]}}